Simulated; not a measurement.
{"formula": "Nb2Fe3Ga", "space_group": "P6_3/mmc", "property": "orbital make-up of the electronic states", "method": {"name": "r²SCAN, with Löwdin's projections of the states", "program": "our DFT code", "known_error": "In our tests on 61 crystals, our DFT code and VASP agreed within 0.05 eV on a centre and 1 point on a share nine times in ten, but another choice of orbitals often changes a share by 10 to 60% of itself, and typically moves a centre by 0.1 eV, or by 0.3 for an early metal's d and 0.7 for a metal's p."}, "notes": ["Our DFT code projects the states on free atoms' orbitals, made orthogonal by Löwdin's method, and our own script averages over energy, so counts and shares are approximate.", "A shell's centre is the mean energy of the middle 80% of its filled states, over all its element's atoms, and its marks are the means around their 10% and 90% points. Its count includes its share of the bonds, so a formally empty shell has one too.", "Energies are from the Fermi level, and states are counted down to −12 eV, or −17 for Nb 4d, Ga 4s and Ga 4p. A shell may have gaps between its marks, so its centre is a mean and needn't be a level. Weight in a distant band can pull a mark far out, and the centre too.", "Densities of states are of both spins, and are converged to about 5%, except beside narrow peaks and in dips. Those at the Fermi level are averaged over about 0.1 eV, so beside a steep edge they take in its tail.", "The rest of the states lies in shells that aren't named, such as most elements' outer s, or in no orbital, as between the atoms. Most metals' empty p shells aren't projected on, so their neighbours' counts and shares take in part of that weight.", "The remaining notes are on the crystal's structure and ground state.", "r²SCAN puts the magnetic metals Cr, Fe and Co too low in energy beside many of their compounds, so one that has been made can seem unstable, most of all where that element is among its competing phases.", "r²SCAN can give a metal moments that are too large, or that the real one lacks, and can choose the wrong order."], "values": {"filled_shells": {"Nb 4d": {"electrons_per_atom": 4.3, "centre_eV": -2.26, "lower_mark_eV": -4.8, "upper_mark_eV": -0.5}, "Fe 3d": {"electrons_per_atom": 6.7, "centre_eV": -2.67, "lower_mark_eV": -4.4, "upper_mark_eV": -1.0}, "Ga 4s": {"electrons_per_atom": 1.2, "centre_eV": -7.56, "lower_mark_eV": -9.0, "upper_mark_eV": -2.8}, "Ga 4p": {"electrons_per_atom": 2.7, "centre_eV": -3.39, "lower_mark_eV": -5.8, "upper_mark_eV": -0.9}}, "states_at_the_fermi_level_per_eV_per_atom": 0.98, "mean_states_per_eV_per_atom_in_ranges_from_the_fermi_level": {"−1.5 to 0 eV": 0.96, "−0.3 to 0 eV": 0.76, "0 to 0.3 eV": 0.95, "0 to 1.5 eV": 0.88}, "shares_at_the_fermi_level_percent": {"Nb 4d": 47, "Fe 3d": 40, "Ga 4p": 5, "the rest": 8}, "states_at_the_fermi_level_per_eV_per_atom_of_its_element": {"Nb 4d": 1.39, "Fe 3d": 0.77, "Ga 4s": 0.029, "Ga 4p": 0.27}}, "structure": {"cell": {"a": 4.866, "c": 8.13}, "sites": [["Nb", "4f", "1/3", "2/3", 0.0634], ["Fe", "6h", 0.8286, 0.6572, 0.25], ["Ga", "2a", 0, 0, 0]], "relaxed_in": "r²SCAN", "starting_structure": "a calculated one, made by putting other elements into a structure from the Materials Project or the Crystallography Open Database and relaxing it with the learned potential PET-OMat"}, "ground_state": {"method": "r²SCAN", "program": "our DFT code", "energy_above_hull_meV_per_atom": 7, "magnetic_order": "antiferromagnetic"}, "notes_on_the_results": {"notes": ["Within 1.5 eV of the Fermi level the density of states, per eV and atom and averaged over about 0.1 eV, is highest (1.92) at the lower end of that range. Within 1.5 eV of the Fermi level it is lowest (0.48) at −0.75 eV."]}, "run_times": {"this_property": ["Our DFT code, r²SCAN single point with density of states (12 atoms, 405 k-points, 2,048-point k-mesh for the density of states, spin-polarised): 83 s on 16 vCPUs (AMD EPYC)."]}}